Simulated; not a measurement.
{"formula": "AuSn2P", "space_group": "R-3m", "property": "Mössbauer parameters", "of": {"nucleus": "119Sn"}, "method": {"name": "r²SCAN", "program": "dft", "known_error": "In our tests its isomer shifts missed 27 measured ones by 0.12 mm/s on average, and its splittings were typically a quarter off, and too large for tin(II)."}, "notes": ["The parameters are for atoms at rest. Velocities are for the γ ray of 23.87 keV. The splitting has the sign of eQVzz, for the excited level's tabulated quadrupole moment Q of −132 mb (Stone, IAEA, INDC(NDS)-0833, 2021).", "The isomer shift is against CaSnO₃ or SnO₂, from the density at the nucleus by a straight line that is fitted to the measured shifts of 27 sites. How well it ranks similar crystals hasn't been tested.", "Spin–orbit coupling is left out, which can move the gradients at and beside Au and Sn. In our tests it moved some heavy elements' by next to nothing, and Bi's in Bi₂Se₃ by over half."], "structure": {"cell": {"a": 3.847, "c": 20.741}, "sites": [["Au", "3a", 0, 0, 0], ["Sn", "6c", 0, 0, 0.2466], ["P", "3b", 0, 0, 0.5]], "relaxed_in": "r²SCAN", "starting_structure": "a calculated one from the Alexandria database"}, "values": {"sites": {"Sn": {"isomer_shift_mm_per_s": 2.45, "quadrupole_splitting_mm_per_s": 0.28, "Vzz_1e21_V_per_m2": -3.36, "asymmetry": 0, "Vzz_axis": "along c"}}}, "ground_state": {"method": "r²SCAN", "program": "dft", "energy_above_hull_meV_per_atom": 35, "magnetic_order": "none"}, "notes_on_the_results": {"notes": ["By Löwdin's projections, Sn's valence shell holds 1.64 s and 2.31 p electrons, of which the p orbital along the axis of Vzz holds 0.81 electrons, and the two across it 0.75 each on average. These counts move charge from anions to cations, so they compare only between sites with like neighbours, and to about 0.03 electron. In our tests an imbalance of under 0.2 electron followed the gradient poorly. In a few test crystals an s electron was worth about +3.6 mm/s of shift, and a p electron −0.4."]}, "run_times": {"this_property": ["r²SCAN single point with electric field gradients (4 atoms, 13,500 k-points): 17 s on 16 vCPUs (AMD EPYC).", "r²SCAN single point with electric field gradients (4 atoms, 4,624 k-points): 20 s on 4 vCPUs (AMD EPYC).", "r²SCAN single point (4 atoms, 2,916 k-points): 21 s on 4 vCPUs (AMD EPYC).", "Together these used 7.3 vCPU-minutes."]}}